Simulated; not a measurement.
{"formula": "PbZnUO5", "space_group": "C2/c", "property": "spin–orbit splittings at the band edges", "method": {"name": "r²SCAN with spin–orbit coupling", "program": "dft", "known_error": "In our tests on 11 semiconductors with no atom heavier than tellurium, r²SCAN's split-off energies were typically 5% under the measured ones (in Carrier and Wei, arXiv:cond-mat/0403409), while its gaps are usually too narrow, and its spin splittings have had only one test against measurement (Sakano et al., arXiv:1205.3005)."}, "notes": ["The bands, and so the gap, were made self-consistent with spin–orbit coupling, with no atom moved.", "The crystal has an inversion, which with time reversal keeps every level twofold, so no band's spins are split.", "Coordinates of k are in the reciprocal axes of the conventional cell.", "The remaining notes are on the crystal's structure and ground state.", "Where empty 5f levels set the gap, that in r²SCAN can be far narrower than a hybrid functional's, and we haven't tested it against measurement.", "With spin–orbit coupling a gap in r²SCAN is usually too narrow, so it needn't be nearer the real one than the gap without."], "structure": {"cell": {"a": 7.132, "b": 9.689, "c": 8.042, "beta": 115.28}, "sites": [["Pb", "4e", 0, 0.3236, 0.25], ["Zn", "4e", 0, 0.6896, 0.25], ["U", "4a", 0, 0, 0], ["O", "4e", 0, 0.0773, 0.25], ["O", "8f", 0.1028, 0.1999, 0.6044], ["O", "8f", 0.2052, 0.4424, 0.9132]], "relaxed_in": "r²SCAN", "starting_structure": "a calculated one from the Alexandria database"}, "values": {"r²SCAN_gap_without_the_coupling_eV": 2.11, "r²SCAN_gap_with_the_coupling_eV": 1.83, "valence_top_at": "zone-boundary point k = (0, 1, 0)", "conduction_bottom_at": "Γ", "valence_spin_splitting_meV": 0, "valence_spin_splitting_coefficient_α_eV_Å": 0, "conduction_spin_splitting_meV": 0, "conduction_spin_splitting_coefficient_α_eV_Å": 0}, "ground_state": {"method": "r²SCAN", "program": "dft", "energy_above_hull_meV_per_atom": 47, "magnetic_order": "none"}, "notes_on_the_results": {"notes": ["Without the coupling, neither edge is a threefold level that lies clear of the other bands, so no split-off energy is given."]}, "run_times": {"this_property": ["r²SCAN+SOC single point with band energies (16 atoms, 45 k-points, with a search for the band edges over many further k-points): 11 s on 16 vCPUs (AMD EPYC)."]}}